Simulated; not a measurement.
{"formula": "Hf3Zr2Mn", "space_group": "Cmmm", "property": "magnetic ground state among collinear orders", "method": {"name": "r²SCAN", "program": "dft", "known_error": "On metals of V to Ni other than oxides and halides in our tests, it told rightly whether a magnet has a net moment or is an antiferromagnet in 82 of 96, made strong magnets' net moments 14% too large on average, and gave moments to 13 of 22 that have no magnetic order. Its competing phases and elements may have used any of our builds. Put on one zero, their energies agreed within 0.13 meV per atom in nine of ten, but about one magnetic run in fifty ended in another state."}, "notes": ["The values leave out spin–orbit coupling."], "values": {"magnetic_order": "none", "kind_of_order_is_decided_in_this_method": true, "net_moment_μB_per_formula_unit": 0.0}, "structure": {"cell": {"a": 4.885, "b": 15.39, "c": 3.273}, "sites": [["Hf", "2a", 0, 0, 0], ["Hf", "4i", 0, 0.3705, 0], ["Zr", "4j", 0, 0.1835, 0.5], ["Mn", "2c", 0.5, 0, 0.5]], "relaxed_in": "r²SCAN", "starting_structure": "a calculated one from the Alexandria database"}, "ground_state": {"method": "r²SCAN", "program": "dft", "energy_above_hull_meV_per_atom": 90}, "notes_on_the_results": {"notes": ["No lower state came from starting with parallel or opposed spins."]}}